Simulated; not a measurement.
{"formula": "Cu5Ga", "space_group": "P-62m", "property": "electric field gradients and quadrupole couplings", "method": {"name": "r²SCAN", "program": "dft", "known_error": "In our tests on 74 crystals, 83 quadrupole couplings of various elements lay typically 10% from the measured ones, and within 25% four times in five, though small ones can be far off."}, "notes": ["The gradients are for atoms at rest. Vzz is the tensor's principal value of largest size. A coupling is the size of eQVzz/h, for the isotope's tabulated quadrupole moment Q (Stone, IAEA, INDC(NDS)-0833, 2021). A site's number counts its element's sites in the structure's order."], "caution": "Some of these results are doubtful; see the notes after them.", "values": {"sites": {"Cu1": {"Vzz_1e21_V_per_m2": -1.09, "asymmetry": 0.0, "Vzz_axis": "along c", "isotope": "63Cu", "quadrupole_coupling_size_MHz": 5.81, "highest_NQR_line_MHz": 2.9}, "Cu2": {"Vzz_1e21_V_per_m2": 0.73, "asymmetry": 0.78, "Vzz_axis": "along c", "isotope": "63Cu", "quadrupole_coupling_size_MHz": 3.91, "highest_NQR_line_MHz": 2.14}, "Ga": {"Vzz_1e21_V_per_m2": 0.22, "asymmetry": 0.0, "isotope": "69Ga", "quadrupole_coupling_size_MHz": 0.921, "highest_NQR_line_MHz": 0.461}}}, "structure": {"cell": {"a": 4.433, "c": 4.188}, "sites": [["Cu", "2c", "1/3", "2/3", 0], ["Cu", "3g", 0.335, 0, 0.5], ["Ga", "1a", 0, 0, 0]], "relaxed_in": "r²SCAN", "starting_structure": "a guess, made by putting other elements into another crystal's structure, and relaxing or resizing it with learned potentials"}, "ground_state": {"method": "r²SCAN", "program": "dft", "energy_above_hull_meV_per_atom": 0, "magnetic_order": "none"}, "notes_on_the_results": {"notes": ["At Cu2, a coarser mesh of k-points changes the gradient by 12%.", "By Löwdin's projections, Cu1's d orbitals hold 9.76 electrons, and dxy + dx²−y² − (dxz + dyz)/2 − dz² is −0.02, with z along the axis of Vzz; Cu2's d orbitals hold 9.78 electrons, and dxy + dx²−y² − (dxz + dyz)/2 − dz² is +0.02, with z along the axis of Vzz. These counts move charge from anions to cations, so they compare only between sites with like neighbours, and to about 0.03 electron. A positive imbalance makes Vzz more positive, but uneven p orbitals, which aren't counted, often outweigh it.", "At Ga, a coarser mesh of k-points may change the gradient by up to a quarter, or by 0.04 × 10²¹ V/m² where it is small."]}, "run_times": {"this_property": ["r²SCAN single point with electric field gradients (6 atoms, 7,220 k-points): 19 s on 16 vCPUs (AMD EPYC).", "r²SCAN single point with electric field gradients (6 atoms, 2,940 k-points): 32 s on 4 vCPUs (AMD EPYC).", "r²SCAN single point (6 atoms, 1,452 k-points): 22 s on 4 vCPUs (AMD EPYC).", "Together these used 8.7 vCPU-minutes."]}}